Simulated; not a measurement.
{"formula": "Pt2TeSe3", "space_group": "C2/m", "property": "Seebeck coefficient against doping and temperature", "of": {"carriers": "electrons"}, "method": {"name": "Boltzmann equation at a constant relaxation time, on HSE06's bands with spin–orbit coupling, as our own script fitted them to its levels and r²SCAN's", "program": "The DFT code and BoltzTraP2 26.3.1", "known_error": "In our tests on five undoped semimetals at 300 K, it had the wrong sign in two, and missed the measured coefficients by 8 to 79 μV/K, while it gave another, Fe₂VAl, a false gap of about 1 eV. In later tests with the DFT code on ScAs and WSi₂, whose bands overlap by over 1 eV, it had the right signs, and missed their small coefficients by up to 7 μV/K. In our tests on 16 doped crystals with gaps under 1 eV in r²SCAN, it missed 66 measured coefficients by 20 μV/K in the median, and nine in ten by under 70. Our checks add no k-points between the lines that a note describes, so a value can occasionally be off by several times what they show, above all where many bands cross near an edge, as in a supercell."}, "notes": ["The undoped values hang on the gap, and the coefficient above all on the assumption that electrons and holes have the same relaxation time.", "Each mass is that of one parabolic band with as many electrons and the same conductivity or Seebeck coefficient. Those are of the electrons alone, and count the undoped crystal's own among them.", "The values without an axis are for grains of all orientations side by side. In so low a symmetry the axes are the conductivity's principal ones, which are found anew at each doping and temperature.", "While one sign of carrier conducts, the coefficient depends on how the relaxation time changes with energy, and not on its length. The second set of values has scattering in proportion to the density of states, which in doped crystals missed measurements by more, nearly always falling short, and sometimes had the wrong sign.", "Doping only moves the Fermi level in the static crystal's bands, which is crude at 10²¹ per cm³. Phonon drag and polarons are left out, and whether the crystal can be so doped or so heated isn't calculated.", "The remaining notes are on the crystal's structure and ground state.", "Without spin–orbit coupling, a narrow gap in r²SCAN+rVV10 of a compound of Sb, Te, Hg or Tl can be too wide as well as too narrow."], "structure": {"cell": {"a": 15.853, "b": 3.764, "c": 13, "beta": 131.43}, "sites": [["Pt", "4i", 0.2456, 0, 0.1201], ["Pt", "4i", 0.253, 0, 0.6249], ["Te", "4i", 0.1233, 0, 0.1916], ["Se", "4i", 0.1472, 0, 0.7079], ["Se", "4i", 0.362, 0, 0.5468], ["Se", "4i", 0.3615, 0, 0.0506]], "relaxed_in": "r²SCAN+rVV10", "starting_structure": "a calculated one from the Alexandria database"}, "values": {"net_doping_per_cm3": [1e+18, 1e+19, 1e+20, 1e+21], "seebeck_coefficient_microvolt_per_K": {"300 K": [-483, -299, -123, -49], "600 K": [-143, -284, -211, -85], "900 K": [-115, -154, -244, -113]}, "seebeck_coefficient_with_scattering_by_density_of_states_microvolt_per_K": {"300 K": [-452, -262, -83, -18], "600 K": [-197, -263, -145, -34], "900 K": [-113, -139, -172, -51]}, "seebeck_coefficient_by_axis_microvolt_per_K": {"best conducting": {"300 K": [-483, -292, -115, -44], "600 K": [-242, -312, -196, -78], "900 K": [-158, -190, -235, -106]}, "second": {"300 K": [-488, -301, -127, -53], "600 K": [-167, -306, -219, -92], "900 K": [-124, -172, -256, -118]}, "third": {"300 K": [-468, -320, -143, -49], "600 K": [45, -178, -237, -88], "900 K": [-36, -70, -242, -118]}}, "conductivity_over_relaxation_time_1e18_per_ohm_m_s": {"300 K": [0.059, 0.58, 5.9, 56], "600 K": [0.54, 0.81, 5.8, 54], "900 K": [2.4, 2.5, 6.1, 51]}, "conductivity_over_relaxation_time_by_axis_1e18_per_ohm_m_s": {"best conducting": {"300 K": [0.095, 0.93, 9.1, 67], "600 K": [0.67, 1.1, 8.3, 64], "900 K": [2.9, 3.1, 8.1, 60]}, "second": {"300 K": [0.058, 0.57, 5.9, 65], "600 K": [0.52, 0.82, 6.0, 63], "900 K": [2.4, 2.6, 6.5, 59]}, "third": {"300 K": [0.024, 0.23, 2.7, 38], "600 K": [0.42, 0.48, 3.1, 36], "900 K": [1.8, 1.8, 3.6, 33]}}, "undoped_seebeck_coefficient_microvolt_per_K": {"300 K": -160, "600 K": -114, "900 K": -110}, "undoped_seebeck_coefficient_with_scattering_by_density_of_states_microvolt_per_K": {"300 K": -363, "600 K": -179, "900 K": -110}, "undoped_seebeck_coefficient_by_axis_microvolt_per_K": {"best conducting": {"300 K": -437, "600 K": -222, "900 K": -154}, "second": {"300 K": -222, "600 K": -125, "900 K": -117}, "third": {"300 K": 294, "600 K": 61, "900 K": -33}}, "undoped_conductivity_over_relaxation_time_1e18_per_ohm_m_s": {"300 K": 0.011, "600 K": 0.52, "900 K": 2.4}, "undoped_conductivity_over_relaxation_time_by_axis_1e18_per_ohm_m_s": {"best conducting": {"300 K": 0.013, "600 K": 0.64, "900 K": 2.8}, "second": {"300 K": 0.0098, "600 K": 0.5, "900 K": 2.4}, "third": {"300 K": 0.0095, "600 K": 0.42, "900 K": 1.8}}, "undoped_carriers_of_each_sign_per_cm3": {"300 K": 1.2e+17, "600 K": 5.8e+18, "900 K": 2.7e+19}, "fermi_level_above_the_conduction_band_bottom_eV": {"300 K": [-0.08, -0.02, 0.07, 0.3], "600 K": [-0.13, -0.09, 0.04, 0.28], "900 K": [-0.13, -0.11, -0.01, 0.26]}, "conductivity_mass_in_electron_masses": {"300 K": [0.49, 0.49, 0.48, 0.5], "600 K": [0.49, 0.49, 0.49, 0.52], "900 K": [0.5, 0.5, 0.51, 0.56]}, "seebeck_mass_in_electron_masses": {"300 K": [1.0, 1.0, 1.0, 1.6], "600 K": [1.1, 1.1, 1.2, 1.5], "900 K": [1.2, 1.2, 1.3, 1.4]}, "highest_power_factor_over_relaxation_time_1e10_W_per_m_K2_s": {"300 K": 13, "600 K": 41, "900 K": 67}, "doping_at_that_power_factor_per_cm3": {"300 K": 9e+20, "600 K": 8e+20, "900 K": 7e+20}, "seebeck_coefficient_at_that_power_factor_microvolt_per_K": {"300 K": -51, "600 K": -98, "900 K": -135}, "with_a_coefficient_of_at_least_100_microvolt_per_K": {"highest_power_factor_over_relaxation_time_1e10_W_per_m_K2_s": {"300 K": 9.1, "600 K": 41}, "doping_at_that_power_factor_per_cm3": {"300 K": 2e+20, "600 K": 7e+20}, "seebeck_coefficient_at_that_power_factor_microvolt_per_K": {"300 K": -101, "600 K": -102}}, "gap_of_these_bands_eV": 0.3}, "ground_state": {"method": "r²SCAN+rVV10", "program": "dft", "energy_above_hull_meV_per_atom": 34, "magnetic_order": "none"}, "notes_on_the_results": {"notes": ["The bands are r²SCAN's, corrected by a fit to HSE06's own levels at 53 k-points. Near the edges the fit misses a point that is left out of it by about 4 meV, on average.", "The bands have a gap of 0.30 eV, against a gap of 0.09 eV in r²SCAN with spin–orbit coupling. HSE06 was made self-consistent on a thin k-mesh, which can widen a narrow gap by about 0.05 eV.", "Within 0.3 eV of their bottom, the conduction bands have minima at a point near k = (0.99, 0.27, −0.5) (2 valleys), at a point near k = (0, 0.5, 0) (2 valleys, 0.12 eV higher), at a point near k = (0.56, 0, 0.01) (2 valleys, 0.22 eV higher) and at a point near k = (0.2, 0.26, −0.46) (4 valleys, 0.24 eV higher). Here k is in the reciprocal axes of the conventional cell. Valleys with a barrier of under 15 meV between them count as one. Where two bands cross, the interpolation can make the crossing look like a valley.", "The sums count the calculated bands' states within 1.2 eV of the band edges, with BoltzTraP2's limit on the Fermi function's argument (fd._FD_XMAX) set to 60. For the second set, our script finds the mean squared velocity at each energy in bins of 0.005 meV, on up to eight randomly shifted k-meshes.", "BoltzTraP2 interpolated the bands from 1,192 k-points that symmetry leaves distinct, and misses further points near the edges by about 1 meV. The crystal's lattice planes lie up to 9.7 Å apart, so each k-point near a band edge was put on a line of 12 across the zone, at right angles to those planes. As a check, the sums were repeated with lines of half as many, and with a Fourier series that is smoother from one line to the next, each time with other random shifts. That changes the given tables of Seebeck coefficients and conductivities by 3% or less, with a coefficient's size taken as at least 86 μV/K and at most 500.", "The undoped crystal's own electrons and holes change the coefficient by 10 μV/K or more up to 10¹⁸ per cm³ at 300 K, up to 10¹⁹ at 600 K and up to 10²⁰ at 900 K, and the second set's often at heavier doping and lower temperature too. Those values hang on the gap, and on giving electrons and holes the same relaxation time.", "The highest power factor is sought among the dopings of 10¹⁷ to 10²¹ per cm³ that give the coefficient the carriers' own sign, and leave the Fermi level within 0.5 eV of the gap. At 300 and 600 K its coefficient is under 100 μV/K in size, so the carriers' own conduction of heat would leave a poor thermoelectric."]}, "run_times": {"this_property": ["r²SCAN single point, 2 runs (12 atoms): 17 s (36 k-points) and 20 s (120 k-points) on 4 vCPUs (AMD EPYC).", "r²SCAN single point with band energies, 3 runs (12 atoms, 80 k-points): from 12 s (bands at 45 k-points) to 18 s (bands at 127 k-points) on 16 vCPUs (AMD EPYC), summing to 45 s.", "r²SCAN+SOC single point with band energies, 12 runs (12 atoms, 81 k-points): from 23 s (bands at 4 k-points) to 84 s (bands at 66 k-points) on 16 vCPUs (Intel Xeon), summing to 12 min.", "Gaussian-process model of a hybrid's correction to the bands, 4 runs: 1 to 2 s each on 4 vCPUs (AMD EPYC), summing to 5 s.", "HSE06+SOC single point with band energies, 7 runs (12 atoms, 24 k-points, bands at 6 k-points, light settings): 54 s to 2.6 min each on 32 vCPUs, summing to 15 min.", "r²SCAN+SOC single point with band energies, 9 runs (12 atoms, 81 k-points): from 60 s to 97 s (both of those: bands at 76 k-points) on 16 vCPUs (Intel Xeon), summing to 12 min.", "BoltzTraP2, band interpolation and Boltzmann transport, 3 runs (12 atoms, 9 bands): from 12 s to 18 s (both of those: 1,192 irreducible k-points) on 4 vCPUs (AMD EPYC), summing to 45 s.", "BoltzTraP2, band interpolation and search for valleys (12 atoms, 9 bands, 515 irreducible k-points): 7 s on 4 vCPUs (AMD EPYC).", "Together these used 14 vCPU-hours."]}}